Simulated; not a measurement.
{"step": "CH3CHNCH3* → CH3CNCH3* + H*", "face": "IrAl(110)", "about": "Part of a network of reactions for the thermal atomic layer deposition of IrAl on itself. The slab was cut from the crystal at rev-vdW-DF2's lattice (a = 3.006 Å), and is 6.5 Å thick, with its lowest 50% of atoms held and Al and Ir outermost. In rev-vdW-DF2 it had the lowest surface energy, by only 1 to 3%, of 8 endings of 5 low-index faces that aren't polar, each in its smallest cell, at chemical potentials midway between those of the film's equilibria with its two neighbouring solids. In rev-vdW-DF2's tests of this slab with Cl, CO and an adatom, a finer k-mesh than the energies' moved an energy of adsorption by up to 0.04 eV (2.2%), a wider cell (where the site was the same) by 0.02 eV (1.0%), and more held layers by 0.08 eV (4.1%), where the percentages are of those energies' mean size.", "method": "Plane-wave PAW DFT in our DFT code. rev-vdW-DF2 made the structures and vibrations, from starts that learned potentials proposed, and r²SCAN+rVV10, optB88-vdW and RPBE are single points on those structures. optB88-vdW is close kin to rev-vdW-DF2, so their agreement shows little, and RPBE has no dispersion, so it binds large fragments too weakly. A star marks what is adsorbed. Each fragment is alone in its cell on a clean face, where a film that grows is crowded and rough. Energies are electronic, with no zero-point energy unless they say so. The slab is Al32Ir32, with its lowest 32 atoms held, in a cell of 1.02 nm² by 22.5 Å, with a dipole correction. Its k-mesh is 2×2 shifted for structures and 3×3 for energies, which are extrapolated from a Gaussian smearing of 0.2 eV. Each energy had a search for lower electronic states. rev-vdW-DF2's also tested for a magnet, and the other methods have spin only where it found one. Wavenumbers are with the slab held still, so by the reduced mass the stretch of a bond to one of its atoms is too low, by up to about half where that atom is much the lighter. Reactants and products are each at their lowest found, and apart, from runs that aren't among those timed here. Free molecules and solids were relaxed in rev-vdW-DF2 too, in cells and meshes of their own, and each method has one cutoff for them and the slab. Atoms count as bonded within 1.22 times the sum of their covalent radii plus 0.1 Å, and hollows of different stacking aren't told apart.", "search": "The learned potential PET-MAD began 18 scans and 40 guesses with the bonds half made, and refined the lowest, which it also tried at 24 other places. Another learned potential climbed from 32 copies of the lowest tops. DFT tried 3 of the lowest paths, and a lower one may exist. Moves between sites and conformers are taken to be faster than the step. One calculator jumped between all these structures, which is the likely cause of any warning on its trajectory's energy.", "known_errors": ["Against 15 barriers of small molecules on Ru, Rh, Ir and NiAl, derived from measurements (three are those of functionals that match molecular beams, one of them RPBE), the mean absolute error was 0.41 eV (46% of the mean size) in rev-vdW-DF2, 0.50 (55%) in r²SCAN+rVV10, 0.35 (39%) in optB88-vdW and 0.16 (18%) in RPBE. On average rev-vdW-DF2 put the 7 from the gas 0.56 eV (77%) too low, the 5 splittings on the surface 0.29 eV (31%) too low and the 3 recombinations 0.28 eV (22%) too high. In rev-vdW-DF2, 29 differences between them of over 0.2 eV (0.87 on average) were 58% off, and 86% had the right sign. So rev-vdW-DF2 missed our pass mark (0.2 eV and 25%, with differences under 50% off and 85% right in sign). RPBE met it. Trends between faces are barely tested. No measured case had a halogen, a precursor or a large ligand, or was on Mo or a silicide.", "A random 162 steps were searched again on PET-MAD alone, about three times as hard and from another seed. In rev-vdW-DF2 its top was over 0.1 eV lower (about 14% of a typical barrier) in 24, and that much higher in 11. Only 10 of the lower ones were converged saddles that lead to the products, and those were at most 0.5 eV lower.", "As a test of the program alone, VASP made r²SCAN+rVV10 single points on the same structures for 1099 steps of smaller fragments without spin. Its barriers differed from our DFT code's by a mean 0.004 eV (0.6% of their mean size), and by at most 0.03."], "outcome": "The top is a saddle that was converged on DFT's forces, with a negative curvature along its mode. DFT relaxations from its two sides gave the structures before and after it. Those could stop at 0.05 eV/Å, so either may be a shelf and no true minimum.", "top_above_the_reactants_eV": {"rev-vdW-DF2": 0.5, "r²SCAN+rVV10": 0.43, "optB88-vdW": 0.6, "RPBE": 0.43, "range": "0.17 eV, 35% of their mean size (0.17 eV without RPBE)"}, "top_above_the_free_molecule_eV": {"rev-vdW-DF2": -0.98, "r²SCAN+rVV10": -1.25, "optB88-vdW": -0.84, "RPBE": 0.18, "range": "1.43 eV, 176% of their mean size (0.41 eV without RPBE)", "signs": "differ, but only by RPBE's"}, "reaction_energy_eV": {"rev-vdW-DF2": -0.56, "r²SCAN+rVV10": -0.71, "optB88-vdW": -0.49, "RPBE": -0.63, "range": "0.22 eV, 37% of their mean size (0.22 eV without RPBE)", "signs": "agree"}, "rates": {"about": "By transition-state theory, at kT/h over the highest in free energy of the top and the two sides, with no tunnelling, diffusion or count of equivalent paths. Where two fragments meet, a constant is per site, and is to be multiplied by both coverages. The adsorbate's atoms vibrate harmonically on a rigid slab, with imaginary modes and those under 50 cm⁻¹ raised to that, which understates the entropy of what is loosely bound.", "°C": [200, 300, 400], "forward": {"rev-vdW-DF2_zero_point_change_to_the_top_eV": -0.12, "rev-vdW-DF2_prefactor_over_the_top_at_300_°C_per_s": "2.8e+13", "log10_rate_constant_per_s": {"rev-vdW-DF2": [9.3, 10.1, 10.7], "r²SCAN+rVV10": [10.1, 10.7, 11.2], "optB88-vdW": [8.2, 9.2, 9.9], "RPBE": [10.0, 10.7, 11.2], "range": [1.9, 1.5, 1.3], "range_without_RPBE": [1.9, 1.5, 1.3]}}, "backward": {"rev-vdW-DF2_zero_point_change_to_the_top_eV": 0.03, "rev-vdW-DF2_prefactor_over_the_top_at_300_°C_per_s": "1.2e+12", "log10_rate_constant_per_s": {"rev-vdW-DF2": [0.4, 2.4, 3.9], "r²SCAN+rVV10": [-0.3, 1.8, 3.3], "optB88-vdW": [0.2, 2.2, 3.7], "RPBE": [0.4, 2.4, 3.8], "range": [0.7, 0.6, 0.6], "range_without_RPBE": [0.7, 0.6, 0.6]}}, "from_the_gas": {"about": "Of an ideal gas that is trapped at every collision, and then either leaves or takes this step, on 15 sites a nm².", "collisions_per_site_and_s_at_10_Pa": [11000.0, 9700.0, 9000.0], "log10_chance_per_collision": {"rev-vdW-DF2": [0.0, 0.0, 0.0], "r²SCAN+rVV10": [0.0, 0.0, 0.0], "optB88-vdW": [0.0, 0.0, 0.0], "RPBE": [-6.8, -6.5, -6.2], "range": [6.8, 6.5, 6.2], "range_without_RPBE": [0.0, 0.0, 0.0]}}}, "in_rev-vdW-DF2": {"apart": {"CH3CHNCH3*": "C to 1 Ir; N to 1 Al and 1 Ir", "CH3CNCH3*": "C to 1 Al and 1 Ir; N to 1 Al and 1 Ir", "H*": "H to 1 Ir"}, "along_the_path": {"before": {"eV_against_the_top_on_the_structures_mesh": -0.58, "parting_C5–H6_Å": 1.11, "bonded": "C to 1 Ir; N to 1 Al and 1 Ir"}, "top": {"eV_against_the_top_on_the_structures_mesh": 0.0, "parting_C5–H6_Å": 1.24, "bonded": "C to 1 Al and 1 Ir; H to 1 Ir; N to 1 Al and 1 Ir"}, "after": {"eV_against_the_top_on_the_structures_mesh": -0.56, "parting_C5–H6_Å": 2.29, "bonded": "C to 1 Al and 1 Ir; H to 1 Ir; N to 1 Ir"}}, "at_the_top": {"bonds_to_the_slab_Å": {"C5–Ir(s)": [2.13], "C5–Al(s)": [2.5], "H6–Ir(s)": [1.84], "N7–Ir(s)": [2.12], "N7–Al(s)": [2.33]}, "own_bonds_Å": {"C1–C5": 1.51, "C5–H6": 1.24, "C5–N7": 1.37, "N7–C8": 1.47}, "bader_charge_e": -0.42, "bader_charges_e": {"C1": 0.01, "C5": 0.23, "N7": -1.13, "C8": 0.32}, "work_function_eV": {"clean": 5.22, "with_it": 4.2}, "d_band_centre_of_the_bonded_atoms_when_clean_eV": -1.69, "largest_move_of_a_slab_atom_Å": 0.16, "wavenumbers_cm-1": "136i 89 109 139 171 210 240 281 314 344 570 750 894 933 1025 1058 1069 1094 1128 1334 1344 1391 1410 1423 1430 1440 1776 2914 2916 2967 2988 3025 3026", "structure_Å": "C1 0.00 0.00 2.90; H2 -0.85 0.71 2.87; H3 -0.40 -1.02 2.84; H4 0.51 0.12 3.88; C5 0.94 0.24 1.75; H6 1.65 -0.76 1.59; N7 1.63 1.43 1.64; C8 1.75 2.31 2.81; H9 2.44 1.85 3.54; H10 2.19 3.26 2.49; H11 0.78 2.50 3.29; Al(s) 0.06 1.73 -0.06; Ir(s) 1.03 -0.75 -0.14; Ir(s) 2.75 1.54 -0.15"}}, "notes": ["No barrier was sought between the gas and its adsorbed state."], "run_times": ["a search for a fragment's poses with the learned potential PET-MAD (75 atoms): 270 s on 16 vCPUs (Intel Xeon).", "a search for a step's saddles with the learned potential PET-MAD (75 atoms): 771 s on 16 vCPUs (Intel Xeon).", "rev-vdW-DF2 search for a saddle and its ends in our DFT code, with the learned potential PET-MAD choosing the steps (75 atoms): 796 s on 16 vCPUs (Intel Xeon).", "rev-vdW-DF2 relaxation of a slab in our DFT code (64 atoms): 18 s on 16 vCPUs (AMD EPYC).", "rev-vdW-DF2 single point on a slab in our DFT code, with a search for lower electronic states, 3 runs (64 to 75 atoms): 18 to 305 s each on 16 vCPUs (AMD EPYC).", "r²SCAN+rVV10 single point on a slab in our DFT code, with a search for lower electronic states, 2 runs (64 to 75 atoms): 67 to 280 s each on 16 vCPUs (AMD EPYC, Intel Xeon).", "optB88-vdW single point on a slab in our DFT code, with a search for lower electronic states, 2 runs (64 to 75 atoms): 24 to 39 s each on 16 vCPUs (AMD EPYC).", "RPBE single point on a slab in our DFT code, with a search for lower electronic states, 2 runs (64 to 75 atoms): 18 to 24 s each on 16 vCPUs (AMD EPYC).", "searches for saddles and their ends with a learned potential, and not DFT (75 atoms): 17 s on one shared H100.", "rev-vdW-DF2 force constants of an adsorbate by finite differences in our DFT code, 2 runs (75 atoms): 279 to 430 s each on 16 vCPUs (AMD EPYC)."]}